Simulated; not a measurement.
{"step": "Al(iPr-amd)I* → AlI* + iPr-amd*", "abbreviations": {"iPr-amd": "N,N'-diisopropylacetamidinate, C8H17N2"}, "face": "Ni₂Al₃(10-11)", "about": "Part of a network of reactions for the thermal atomic layer deposition of Ni2Al3 on itself. The slab was cut from the crystal at rev-vdW-DF2's lattice (a = 4.023, c = 4.895 Å), and is 8.5 Å thick, with its lowest 56% of atoms held and Al outermost. In rev-vdW-DF2 it had the lowest surface energy of 27 endings of 9 low-index faces that aren't polar, each in its smallest cell, at chemical potentials midway between those of the film's equilibria with its two neighbouring solids. In rev-vdW-DF2's tests of this slab with Cl, CO and an adatom, a finer k-mesh than the energies' moved an energy of adsorption by up to 0.01 eV (0.9%), a wider cell (where the site was the same) by 0.01 eV (0.9%), and more held layers by 0.04 eV (2.9%), where the percentages are of those energies' mean size.", "method": "Plane-wave PAW DFT in our DFT code. rev-vdW-DF2 made the structures and vibrations, from starts that learned potentials proposed, and r²SCAN+rVV10, optB88-vdW and RPBE are single points on those structures. optB88-vdW is close kin to rev-vdW-DF2, so their agreement shows little, and RPBE has no dispersion, so it binds large fragments too weakly. A star marks what is adsorbed. Each fragment is alone in its cell on a clean face, where a film that grows is crowded and rough. Energies are electronic, with no zero-point energy unless they say so. The slab is Al96Ni48, with its lowest 80 atoms held, in a cell of 1.93 nm² by 27.5 Å, with a dipole correction. Its k-mesh is 2×2 shifted for structures and 3×3 for energies, which are extrapolated from a Gaussian smearing of 0.2 eV. Each energy had a search for lower electronic states. rev-vdW-DF2's also tested for a magnet, and the other methods have spin only where it found one. Wavenumbers are with the slab held still, so by the reduced mass the stretch of a bond to one of its atoms is too low, by up to about half where that atom is much the lighter. Reactants and products are each at their lowest found, and apart, from runs that aren't among those timed here. Atoms count as bonded within 1.22 times the sum of their covalent radii plus 0.1 Å, and hollows of different stacking aren't told apart.", "search": "The learned potential PET-MAD began 32 scans, and refined the lowest, which it also tried at 24 other places. Another learned potential climbed from 32 copies of the lowest tops. DFT tried 2 of the lowest paths, and a lower one may exist. Moves between sites and conformers are taken to be faster than the step. One calculator jumped between all these structures, which is the likely cause of any warning on its trajectory's energy.", "known_errors": ["Against 15 barriers of small molecules on Ru, Rh, Ir and NiAl, derived from measurements (three are those of functionals that match molecular beams, one of them RPBE), the mean absolute error was 0.41 eV (46% of the mean size) in rev-vdW-DF2, 0.50 (55%) in r²SCAN+rVV10, 0.35 (39%) in optB88-vdW and 0.16 (18%) in RPBE. On average rev-vdW-DF2 put the 7 from the gas 0.56 eV (77%) too low, the 5 splittings on the surface 0.29 eV (31%) too low and the 3 recombinations 0.28 eV (22%) too high. In rev-vdW-DF2, 29 differences between them of over 0.2 eV (0.87 on average) were 58% off, and 86% had the right sign. So rev-vdW-DF2 missed our pass mark (0.2 eV and 25%, with differences under 50% off and 85% right in sign). RPBE met it. Trends between faces are barely tested. No measured case had a halogen, a precursor or a large ligand, or was on Mo or a silicide.", "In all 26 whole reactions that were checked against tabulated enthalpies (of metal halides, carbonyls and RuO₄), all four methods put the way from the gaseous precursor to the film too far uphill, by a mean 1.6 to 1.9 eV a molecule (47% to 57% of the mean size). Their spread doesn't show this error, and how it's shared among the steps is unknown.", "A random 162 steps were searched again on PET-MAD alone, about three times as hard and from another seed. In rev-vdW-DF2 its top was over 0.1 eV lower (about 14% of a typical barrier) in 24, and that much higher in 11. Only 10 of the lower ones were converged saddles that lead to the products, and those were at most 0.5 eV lower.", "As a test of the program alone, VASP made r²SCAN+rVV10 single points on the same structures for 1099 steps of smaller fragments without spin. Its barriers differed from our DFT code's by a mean 0.004 eV (0.6% of their mean size), and by at most 0.03."], "outcome": "The top is a saddle that was converged on DFT's forces, with a negative curvature along its mode. DFT relaxations from its two sides gave the structures before and after it. Those could stop at 0.05 eV/Å, so either may be a shelf and no true minimum.", "top_above_the_reactants_eV": {"rev-vdW-DF2": 1.54, "r²SCAN+rVV10": 1.7, "optB88-vdW": 1.57, "RPBE": 1.28, "range": "0.42 eV, 28% of their mean size (0.16 eV without RPBE)"}, "reaction_energy_eV": {"rev-vdW-DF2": -0.18, "r²SCAN+rVV10": -0.16, "optB88-vdW": -0.13, "RPBE": -0.98, "range": "0.85 eV, 234% of their mean size (0.05 eV without RPBE)", "signs": "agree"}, "rates": {"about": "By transition-state theory, at kT/h over the highest in free energy of the top and the two sides, with no tunnelling, diffusion or count of equivalent paths. Where two fragments meet, a constant is per site, and is to be multiplied by both coverages. The adsorbate's atoms vibrate harmonically on a rigid slab, with imaginary modes and those under 50 cm⁻¹ raised to that, which understates the entropy of what is loosely bound.", "°C": [200, 300, 400], "forward": {"rev-vdW-DF2_zero_point_change_to_the_top_eV": 0.02, "rev-vdW-DF2_prefactor_over_the_top_at_300_°C_per_s": "2.7e+13", "log10_rate_constant_per_s": {"rev-vdW-DF2": [-3.2, -0.2, 1.8], "r²SCAN+rVV10": [-4.9, -1.7, 0.6], "optB88-vdW": [-3.6, -0.6, 1.5], "RPBE": [-0.4, 2.0, 3.7], "range": [4.5, 3.7, 3.1], "range_without_RPBE": [1.7, 1.5, 1.2]}}, "backward": {"rev-vdW-DF2_zero_point_change_to_the_top_eV": -0.03, "rev-vdW-DF2_prefactor_over_the_top_at_300_°C_per_s": "4.4e+11", "log10_rate_constant_per_s": {"rev-vdW-DF2": [-6.3, -3.2, -1.0], "r²SCAN+rVV10": [-7.8, -4.4, -2.0], "optB88-vdW": [-6.2, -3.1, -0.9], "RPBE": [-12.1, -7.9, -5.0], "range": [5.9, 4.8, 4.1], "range_without_RPBE": [1.6, 1.3, 1.1]}}}, "in_rev-vdW-DF2": {"apart": {"Al(iPr-amd)I*": "Al to 3 Al; C to 1 Al; N to 1 Al (×2)", "AlI*": "Al to 4 Al", "iPr-amd*": "N to 1 Al (×2)"}, "along_the_path": {"before": {"eV_against_the_top_on_the_structures_mesh": -0.54, "parting_Al1–N7_Å": 1.96, "bonded": "Al to 4 Al; N to 1 Al"}, "top": {"eV_against_the_top_on_the_structures_mesh": 0.0, "parting_Al1–N7_Å": 2.79, "bonded": "Al to 2 Al; N to 1 Al (×2)"}, "after": {"eV_against_the_top_on_the_structures_mesh": -1.07, "parting_Al1–N7_Å": 4.37, "bonded": "Al to 4 Al; N to 1 Al (×2)"}}, "at_the_top": {"bonds_to_the_slab_Å": {"Al1–Al(s)": [2.49, 2.6], "N7–Al(s)": [2.09], "N18–Al(s)": [1.99]}, "own_bonds_Å": {"C2–C6": 1.52, "C6–N7": 1.36, "N7–C8": 1.51, "C8–C10": 1.54, "C8–C14": 1.52, "C6–N18": 1.35, "N18–C19": 1.51, "C19–C21": 1.52, "C19–C25": 1.53, "Al1–I29": 2.58}, "bader_charge_e": -1.48, "bader_charges_e": {"Al1": 0.32, "C2": 0.01, "C6": 0.93, "N7": -1.3, "C8": 0.31, "C10": 0.01, "C14": -0.0, "N18": -1.33, "C19": 0.32, "C21": 0.01, "C25": 0.01, "I29": -0.72}, "work_function_eV": {"clean": 3.88, "with_it": 3.55}, "largest_move_of_a_slab_atom_Å": 0.52, "wavenumbers_cm-1": "88i 20 27 52 68 73 97 110 127 137 150 165 165 172 185 199 206 237 242 285 302 337 350 367 387 417 434 455 483 531 580 614 788 812 864 891 896 910 919 946 984 989 1004 1083 1090 1099 1110 1142 1156 1271 1300 1309 1325 1336 1339 1347 1357 1362 1367 1378 1393 1407 1412 1425 1430 1433 1440 1448 1460 1464 2854 2859 2915 2938 2941 2943 2948 2968 2974 2983 2997 3006 3010 3022 3029 3045 3110", "structure_Å": "Al1 0.00 0.00 2.14; C2 4.06 0.80 3.97; H3 4.64 1.70 3.71; H4 3.53 1.02 4.91; H5 4.78 0.00 4.16; C6 3.15 0.50 2.79; N7 2.36 1.49 2.30; C8 2.15 2.63 3.27; H9 3.14 2.95 3.64; C10 1.27 2.21 4.45; H11 0.22 2.17 4.14; H12 1.53 1.23 4.86; H13 1.36 2.96 5.26; C14 1.51 3.88 2.67; H15 2.21 4.43 2.02; H16 1.27 4.57 3.49; H17 0.57 3.65 2.15; N18 3.23 -0.72 2.22; C19 3.59 -1.83 3.17; H20 3.33 -1.46 4.18; C21 2.69 -3.05 2.96; H22 1.63 -2.78 2.94; H23 2.93 -3.59 2.03; H24 2.86 -3.77 3.78; C25 5.06 -2.25 3.18; H26 5.76 -1.41 3.10; H27 5.28 -2.94 2.35; H28 5.28 -2.80 4.11; I29 -0.55 -1.14 4.39; Al(s) 0.20 -1.38 -0.05; Al(s) -0.65 1.41 0.19; Al(s) 2.15 1.66 0.23; Al(s) 2.86 -0.97 0.28"}}, "notes": ["Whatever has over nine atoms other than H is in a wider cell than the rest. Each energy is taken against its own cell's clean slab."], "run_times": ["a search for a fragment's poses with the learned potential PET-MAD (173 atoms): 1,687 s on 16 vCPUs (AMD EPYC).", "a search for a step's saddles with the learned potential PET-MAD (173 atoms): 4,591 s on 16 vCPUs (AMD EPYC).", "rev-vdW-DF2 search for a saddle and its ends in our DFT code, with the learned potential PET-MAD choosing the steps, 2 runs (173 atoms): 1,578 to 2,414 s each on 16 vCPUs (AMD EPYC).", "rev-vdW-DF2 relaxation of a slab in our DFT code (144 atoms): 128 s on 16 vCPUs (Intel Xeon).", "rev-vdW-DF2 single point on a slab in our DFT code, with a search for lower electronic states, 2 runs (144 atoms): 99 to 707 s each on 16 vCPUs (AMD EPYC, Intel Xeon).", "r²SCAN+rVV10 single point on a slab in our DFT code, with a search for lower electronic states, 2 runs (144 to 173 atoms): 380 to 473 s each on 16 vCPUs (AMD EPYC, Intel Xeon).", "optB88-vdW single point on a slab in our DFT code, with a search for lower electronic states, 2 runs (144 to 173 atoms): 102 to 128 s each on 16 vCPUs (AMD EPYC).", "RPBE single point on a slab in our DFT code, with a search for lower electronic states, 2 runs (144 to 173 atoms): 76 to 118 s each on 16 vCPUs (AMD EPYC, Intel Xeon).", "searches for saddles and their ends with a learned potential, and not DFT (173 atoms): 43 s on one shared H100.", "a run of our DFT code that needed more memory (173 atoms): 359 s on 16 vCPUs (AMD EPYC).", "rev-vdW-DF2 single point on a slab in our DFT code, with a search for lower electronic states (173 atoms): 298 s on 32 vCPUs (AMD EPYC).", "rev-vdW-DF2 force constants of an adsorbate by finite differences in our DFT code, 5 runs (173 atoms): 1,041 to 2,867 s each on 16 vCPUs (AMD EPYC, Intel Xeon)."]}